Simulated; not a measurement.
{"material": "P-62m Pd₂Si(11-21) on Fddd TiSi₂(010)", "family": "joints between two conductors", "design": {"substrate": "TiSi2", "film": "Pd2Si", "fit": 1}, "method": "One abrupt interface between two stoichiometric slabs in vacuum, at 0 K, with the film strained to the substrate. Each crystal was relaxed beforehand in r²SCAN+rVV10 in VASP. The learned potential PET-MAD ranked its faces and endings, and with D3 chose the arrangement, and but for a ferromagnet set the film's thinning and inner displacements and each slab's far face, which DFT holds as they are. r²SCAN+rVV10 in our DFT code (PAW, 480 eV, dipole correction) relaxed up to 6 Å on each side of the interface, and the same atoms of each slab alone, for up to three pairs of endings. The values are those of the pair with the highest work of separation less what its two cuts cost in the potential.", "check_against_measurements": {"summary": "The works were compared with published values for 30 pairs. The 6 pairs of solid elements, whose values rest on estimated surface energies, were 0.27 J/m² off (root mean square), but the 24 of a metal on a carbide, nitride or boride, mostly measured as liquid drops and then raised by 28% (the median by which the solid metals' calculated surface energies exceed their liquids' measured surface tensions), were 1.3 J/m² too high on average, and their differences hardly beat predicting none (1.15 against 1.26 J/m²). The work functions of 41 faces, nearly all of elements, were 0.31 eV off, and 0.11 eV too low on average. Works between other compounds, and the distance, are unchecked. About a fifth of the library was added after this comparison: most of its magnets, ordered alloys and semimetals, every crystal of over 24 atoms, and those with Pr, Nd or a noble gas.", "properties": {"work of separation": {"bar": "missed, with an error in a change of 1.18 J/m², against a bar of 0.45 and 1.44 for predicting no change", "least_change_taken_as_resolved": "1.45 J/m²"}, "contact potential": {"bar": "missed, with an error in a change of 0.41 eV, against a bar of 0.30 and 0.82 for predicting no change", "least_change_taken_as_resolved": "0.45 eV"}}}, "warnings": ["Nothing tests whether the two crystals would react, or whether this interface could be grown. Other faces, endings or oxygen contents can give very different values."], "caution": "Some of these results are doubtful; see the notes after them.", "substrate": {"formula": "TiSi2", "space_group": "Fddd", "lattice_lengths_A": [4.777, 8.226, 8.508], "face": "(010)", "cells_in_the_ending": 1, "outer_planes_before_relaxing": "Si, Ti at 0.7 Å, Si at 1.4 Å, Si at 2.1 Å", "bare_work_function_eV": 4.34}, "film": {"formula": "Pd2Si", "space_group": "P-62m", "lattice_lengths_A": [6.466, 6.466, 3.492], "face": "(11-21)", "cells_in_the_ending": 1, "outer_planes_before_relaxing": "Pd₂Si₂, Pd₃ at 0.6 Å, PdSi at 1.2 Å, Pd₂Si₂ at 2.5 Å", "bare_work_function_eV": 5.08}, "fit": "3 cells of Pd₂Si(11-21) on 8 of TiSi₂(010), with [11-2-6] along [100], in 162.6 Å² and 279 atoms; the film is strained by +1.3% and +0.4% in the plane and −0.7% along its normal", "values": {"work_of_separation_J_per_m2": 2.86, "shortest_distance_across_A": 2.32, "contact_potential_eV": 0.74}, "standard_errors": {}, "definitions": {"work_of_separation_J_per_m2": "The energy to part the interface into two relaxed slabs, with the film still strained.", "shortest_distance_across_A": "The shortest distance between an atom of the substrate and one of the film.", "contact_potential_eV": "The film's work function less the substrate's, on the bare faces that join."}, "search": ["the learned potential PET-MAD, with D3's dispersion, relaxed 32 placings, and has a work of separation of 3.14 J/m² for this one", "TiSi₂ ends, before relaxing and in one cell of its face, in Si, Ti at 0.7 Å, Si at 1.4 Å, Si at 2.1 Å", "Pd₂Si ends, before relaxing and in one cell of its face, in Pd₂Si₂, Pd₃ at 0.6 Å, PdSi at 1.2 Å, Pd₂Si₂ at 2.5 Å"], "other_endings": [], "bonding": "shortest distance across 2.32 Å (Pd–Si, the film's atom first); contacts within 1.17 times their covalent radii and 0.7 Å of both atoms' shortest: Pd–Si 14.8 per nm² at 2.32–2.84 Å, Si–Si 4.3 per nm² at 2.37–2.59 Å, Si–Ti 6.2 per nm² at 2.51–3.11 Å, Pd–Ti 12.3 per nm² at 2.68–3.21 Å", "structure": {"cell_A": [[-9.554, 0.0, 0.0], [-4.777, -17.016, 0.0], [0.0, 0.0, 36.0]], "symbols": "Si Ti Si Si Ti Si Si Ti Si Si Ti Si Si Ti Si Si Ti Si Si Ti Si Si Ti Si Si Ti Si Si Ti Si Si Ti Si Si Ti Si Si Ti Si Si Ti Si Si Ti Si Si Ti Si Si Ti Si Si Ti Si Si Ti Si Si Ti Si Si Ti Si Si Ti Si Si Ti Si Si Ti Si Si Ti Si Si Ti Si Si Ti Si Si Ti Si Si Ti Si Si Ti Si Si Ti Si Si Ti Si Si Ti Si Si Ti Si Si Ti Si Si Ti Si Si Ti Si Si Ti Si Si Ti Si Si Ti Si Si Ti Si Si Ti Si Si Ti Si Si Ti Si Si Ti Si Si Ti Si Si Ti Si Si Ti Si Si Pd Pd Pd Pd Pd Pd Si Si Si Pd Pd Pd Pd Pd Pd Si Si Si Pd Pd Pd Pd Pd Pd Si Si Si Pd Pd Pd Pd Pd Pd Si Si Si Pd Pd Pd Pd Pd Pd Si Si Si Pd Pd Pd Pd Pd Pd Si Si Si Pd Pd Pd Pd Pd Pd Si Si Si Pd Pd Pd Pd Pd Pd Si Si Si Pd Pd Pd Pd Pd Pd Si Si Si Pd Pd Pd Pd Pd Pd Si Si Si Pd Pd Pd Pd Pd Pd Si Si Si Pd Pd Pd Pd Pd Pd Si Si Si Pd Pd Pd Pd Pd Pd Si Si Si Pd Pd Pd Pd Pd Pd Si Si Si Pd Pd Pd Pd Pd Pd Si Si", "substrate_atoms": 144, "positions_from_the_learned_potential_A": [[-8.37, -10.65, 6.53], [-11.94, -12.76, 7.06], [-10.75, -10.63, 7.8], [-9.55, -12.76, 8.21], [-8.36, -10.63, 9.14], [-11.94, -12.76, 9.82], [-10.75, -10.64, 10.38], [-9.55, -12.76, 11.11], [-8.36, -10.64, 11.83], [-11.94, -12.76, 12.45], [-10.76, -10.63, 13.18], [-9.56, -12.76, 13.82], [-8.37, -10.62, 14.46], [-11.94, -12.77, 15.22], [-6.01, -10.64, 16.07], [-9.45, -12.82, 16.3], [-8.49, -10.7, 17.22], [-11.23, -12.16, 17.76], [-5.98, -6.39, 6.53], [-9.55, -8.51, 7.06], [-8.36, -6.38, 7.8], [-7.16, -8.51, 8.21], [-5.97, -6.38, 9.14], [-9.56, -8.51, 9.82], [-8.36, -6.38, 10.38], [-7.17, -8.51, 11.11], [-5.97, -6.38, 11.83], [-9.55, -8.51, 12.45], [-8.36, -6.38, 13.19], [-7.18, -8.51, 13.93], [-5.97, -6.39, 14.44], [-9.57, -8.49, 15.24], [-3.58, -6.34, 16.01], [-7.23, -8.52, 16.57], [-5.92, -6.37, 17.15], [-9.89, -8.67, 17.81], [-3.59, -2.14, 6.53], [-7.16, -4.26, 7.06], [-5.97, -2.12, 7.8], [-4.78, -4.25, 8.21], [-3.59, -2.13, 9.14], [-7.17, -4.25, 9.82], [-5.98, -2.13, 10.38], [-4.78, -4.25, 11.11], [-3.58, -2.13, 11.83], [-7.17, -4.25, 12.45], [-5.97, -2.12, 13.15], [-4.78, -4.25, 13.87], [-3.59, -2.13, 14.4], [-7.16, -4.25, 15.17], [-1.15, -2.17, 15.84], [-4.76, -4.18, 16.43], [-3.52, -2.09, 17.09], [-7.28, -4.37, 17.72], [-5.98, -14.9, 6.53], [-4.77, -0.0, 7.06], [-8.36, -14.89, 7.8], [-7.16, -17.02, 8.21], [-5.97, -14.89, 9.14], [-9.56, -17.02, 9.82], [-8.36, -14.89, 10.38], [-7.17, -17.02, 11.11], [-5.97, -14.89, 11.83], [-4.78, 0.0, 12.45], [-8.36, -14.89, 13.17], [-2.38, -0.0, 13.82], [-5.97, -14.9, 14.45], [-9.56, -17.0, 15.18], [-13.13, -14.9, 16.02], [-7.26, -16.95, 16.27], [-5.91, -14.99, 17.18], [-4.92, -0.0, 17.74], [-3.59, -10.65, 6.53], [-7.16, -12.76, 7.06], [-5.97, -10.63, 7.8], [-4.78, -12.76, 8.21], [-3.59, -10.63, 9.14], [-7.17, -12.76, 9.82], [-5.98, -10.64, 10.38], [-4.78, -12.76, 11.11], [-3.58, -10.64, 11.83], [-7.17, -12.76, 12.45], [-5.98, -10.63, 13.2], [-4.78, -12.77, 13.88], [-3.61, -10.64, 14.46], [-7.16, -12.77, 15.18], [-10.8, -10.58, 15.92], [-4.74, -12.79, 16.47], [-3.61, -10.66, 17.21], [-6.92, -12.68, 17.73], [-10.76, -6.39, 6.53], [-4.77, -8.51, 7.06], [-3.58, -6.38, 7.8], [-11.94, -8.51, 8.21], [-10.75, -6.38, 9.14], [-4.78, -8.51, 9.82], [-3.59, -6.38, 10.38], [-2.39, -8.51, 11.11], [-10.75, -6.38, 11.83], [-4.78, -8.51, 12.45], [-3.58, -6.38, 13.17], [-2.4, -8.5, 13.88], [-10.76, -6.38, 14.47], [-4.8, -8.51, 15.22], [-8.37, -6.39, 16.04], [-2.47, -8.5, 16.45], [-10.8, -6.36, 17.24], [-4.89, -8.59, 17.83], [-8.37, -2.14, 6.53], [-2.38, -4.26, 7.06], [-1.19, -2.12, 7.8], [-9.55, -4.25, 8.21], [-8.36, -2.13, 9.14], [-2.39, -4.25, 9.82], [-1.2, -2.13, 10.38], [-9.55, -4.25, 11.11], [-8.36, -2.13, 11.83], [-2.39, -4.25, 12.45], [-1.19, -2.13, 13.14], [-9.56, -4.26, 13.86], [-8.35, -2.13, 14.39], [-2.39, -4.24, 15.21], [-5.96, -2.1, 15.95], [-9.54, -4.28, 16.41], [-8.33, -2.14, 17.05], [-2.1, -4.01, 17.83], [-10.76, -14.9, 6.53], [-9.55, -0.0, 7.06], [-13.14, -14.89, 7.8], [-11.94, -17.02, 8.21], [-10.75, -14.89, 9.14], [-4.78, -17.02, 9.82], [-13.14, -14.89, 10.38], [-11.94, -17.02, 11.11], [-10.75, -14.89, 11.83], [-9.55, 0.0, 12.45], [-13.14, -14.89, 13.17], [-11.93, -17.01, 13.87], [-10.75, -14.88, 14.44], [-9.53, -0.01, 15.2], [-8.34, -14.89, 15.99], [-11.95, -17.0, 16.49], [-10.79, -14.79, 17.17], [-0.76, -0.56, 17.72], [-11.5, -11.17, 29.47], [-9.16, -11.17, 29.47], [-6.43, -11.18, 28.98], [-8.6, -6.97, 29.03], [-8.59, -15.37, 29.03], [-5.85, -14.66, 28.49], [-5.85, -7.69, 28.49], [-8.04, -13.09, 28.55], [-8.04, -9.26, 28.54], [-4.72, -11.17, 27.3], [-11.83, -11.17, 27.08], [-9.03, -11.17, 26.71], [-6.6, -12.69, 26.64], [-6.59, -9.66, 26.64], [-8.63, -14.6, 26.3], [-8.63, -7.75, 26.3], [-10.79, -13.07, 26.02], [-10.79, -9.28, 26.03], [-7.29, -11.17, 24.88], [-4.82, -11.18, 24.84], [-11.59, -11.18, 24.37], [-9.15, -12.67, 24.33], [-9.15, -9.67, 24.32], [-6.41, -8.92, 23.98], [-6.39, -13.38, 23.94], [-8.56, -7.39, 23.78], [-8.5, -14.94, 23.8], [-9.85, -11.14, 22.45], [-7.39, -11.13, 22.48], [-4.62, -11.4, 22.04], [-7.03, -6.97, 21.99], [-6.9, -15.34, 22.05], [-9.09, -8.93, 21.7], [-8.99, -13.36, 21.55], [-6.26, -13.09, 21.41], [-6.26, -9.24, 21.55], [-7.68, -5.51, 20.05], [-10.24, -11.0, 19.75], [-7.4, -11.53, 19.77], [-4.82, -12.83, 19.09], [-4.97, -9.97, 19.72], [-7.14, -14.39, 19.49], [-6.65, -7.75, 19.37], [-9.22, -13.13, 18.94], [-8.29, -9.36, 19.47], [-6.72, -16.85, 29.47], [-13.94, -16.84, 29.47], [-11.21, -16.85, 28.98], [-3.82, -12.64, 29.03], [-8.59, -4.03, 29.03], [-5.85, -3.31, 28.49], [-10.63, -13.36, 28.49], [-8.04, -1.74, 28.55], [-12.81, -14.93, 28.54], [-9.5, -16.84, 27.3], [-7.06, -16.85, 27.08], [-13.81, -16.84, 26.71], [-6.6, -1.34, 26.64], [-11.37, -15.33, 26.64], [-8.63, -3.25, 26.3], [-3.86, -13.43, 26.3], [-1.24, -1.72, 26.02], [-6.01, -14.95, 26.03], [-12.06, -16.84, 24.88], [-9.6, -16.85, 24.84], [-6.81, -16.85, 24.37], [-9.15, -1.33, 24.33], [-4.38, -15.35, 24.32], [-11.2, -14.64, 23.97], [-6.42, -2.04, 23.97], [-3.72, -13.07, 23.79], [-8.49, -3.63, 23.79], [-5.06, -16.83, 22.48], [-12.2, -16.87, 22.33], [-9.38, -16.76, 22.07], [-11.66, -12.61, 22.05], [-6.89, -4.04, 22.04], [-4.18, -14.49, 21.62], [-9.11, -2.15, 21.68], [-6.08, -1.73, 21.59], [-11.02, -14.94, 21.55], [-12.64, -11.32, 20.05], [-5.19, -16.48, 19.89], [-11.92, -17.0, 19.05], [-4.57, -1.3, 19.7], [-9.62, -15.43, 19.61], [-6.89, -2.94, 19.59], [-11.72, -13.63, 19.59], [-8.9, -1.61, 19.42], [-13.28, -15.03, 18.55], [-6.72, -5.5, 29.47], [-4.38, -5.5, 29.47], [-1.65, -5.51, 28.98], [-3.82, -1.3, 29.03], [-3.82, -9.7, 29.03], [-10.63, -8.98, 28.49], [-1.07, -2.01, 28.49], [-3.26, -7.41, 28.55], [-3.26, -3.58, 28.54], [-9.5, -5.5, 27.3], [-7.06, -5.5, 27.08], [-4.25, -5.5, 26.71], [-11.37, -7.02, 26.64], [-1.82, -3.99, 26.64], [-3.86, -8.92, 26.3], [-3.86, -2.08, 26.3], [-6.01, -7.4, 26.02], [-6.01, -3.6, 26.03], [-2.51, -5.5, 24.88], [-9.6, -5.5, 24.84], [-6.81, -5.5, 24.37], [-4.37, -7.0, 24.33], [-4.38, -4.0, 24.32], [-1.62, -3.27, 23.93], [-11.18, -7.79, 23.9], [-3.77, -1.73, 23.77], [-3.79, -9.29, 23.68], [-5.06, -5.55, 22.49], [-2.6, -5.57, 22.52], [-9.41, -5.32, 21.89], [-2.22, -1.26, 22.0], [-11.83, -9.74, 21.82], [-4.1, -3.36, 21.57], [-4.25, -7.74, 21.55], [-11.15, -7.44, 21.36], [-1.56, -3.59, 21.46], [-7.62, -16.74, 20.15], [-5.24, -5.42, 19.99], [-2.26, -5.4, 19.84], [-9.47, -7.11, 19.64], [-9.42, -4.12, 19.01], [-2.47, -8.55, 19.07], [-1.81, -2.05, 19.42], [-3.74, -6.55, 18.46], [-4.38, -3.54, 18.96]], "relaxed_positions_A": [[-8.37, -10.65, 6.53], [-11.94, -12.76, 7.06], [-10.75, -10.63, 7.8], [-9.55, -12.76, 8.21], [-8.36, -10.63, 9.14], [-11.94, -12.76, 9.82], [-10.75, -10.64, 10.38], [-9.55, -12.76, 11.11], [-8.36, -10.64, 11.83], [-11.94, -12.76, 12.45], [-10.75, -10.63, 13.21], [-9.55, -12.76, 13.84], [-8.38, -10.63, 14.52], [-11.93, -12.77, 15.28], [-6.01, -10.63, 16.04], [-9.44, -12.8, 16.39], [-8.46, -10.66, 17.28], [-11.31, -12.21, 17.84], [-5.98, -6.39, 6.53], [-9.55, -8.51, 7.06], [-8.36, -6.38, 7.8], [-7.16, -8.51, 8.21], [-5.97, -6.38, 9.14], [-9.56, -8.51, 9.82], [-8.36, -6.38, 10.38], [-7.17, -8.51, 11.11], [-5.97, -6.38, 11.83], [-9.55, -8.51, 12.45], [-8.37, -6.38, 13.23], [-7.18, -8.5, 13.93], [-5.97, -6.38, 14.5], [-9.58, -8.5, 15.27], [-3.59, -6.35, 16.03], [-7.21, -8.51, 16.6], [-5.93, -6.37, 17.2], [-9.84, -8.59, 17.83], [-3.59, -2.14, 6.53], [-7.16, -4.26, 7.06], [-5.97, -2.12, 7.8], [-4.78, -4.25, 8.21], [-3.59, -2.13, 9.14], [-7.17, -4.25, 9.82], [-5.98, -2.13, 10.38], [-4.78, -4.25, 11.11], [-3.58, -2.13, 11.83], [-7.17, -4.25, 12.45], [-5.97, -2.12, 13.18], [-4.78, -4.26, 13.87], [-3.59, -2.12, 14.45], [-7.16, -4.25, 15.22], [-1.17, -2.14, 15.88], [-4.78, -4.2, 16.49], [-3.57, -2.11, 17.13], [-7.36, -4.43, 17.8], [-5.98, -14.9, 6.53], [-4.77, -0.0, 7.06], [-8.36, -14.89, 7.8], [-7.16, -17.02, 8.21], [-5.97, -14.89, 9.14], [-9.56, -17.02, 9.82], [-8.36, -14.89, 10.38], [-7.17, -17.02, 11.11], [-5.97, -14.89, 11.83], [-4.78, 0.0, 12.45], [-8.35, -14.89, 13.19], [-2.37, 0.0, 13.85], [-5.95, -14.9, 14.49], [-9.56, -17.0, 15.22], [-13.13, -14.9, 16.07], [-7.24, -16.99, 16.37], [-5.93, -14.96, 17.22], [-4.9, -0.0, 17.83], [-3.59, -10.65, 6.53], [-7.16, -12.76, 7.06], [-5.97, -10.63, 7.8], [-4.78, -12.76, 8.21], [-3.59, -10.63, 9.14], [-7.17, -12.76, 9.82], [-5.98, -10.64, 10.38], [-4.78, -12.76, 11.11], [-3.58, -10.64, 11.83], [-7.17, -12.76, 12.45], [-5.98, -10.63, 13.24], [-4.77, -12.77, 13.89], [-3.59, -10.64, 14.52], [-7.14, -12.77, 15.22], [-10.8, -10.59, 15.97], [-4.73, -12.78, 16.52], [-3.62, -10.65, 17.28], [-6.88, -12.62, 17.8], [-10.76, -6.39, 6.53], [-4.77, -8.51, 7.06], [-3.58, -6.38, 7.8], [-11.94, -8.51, 8.21], [-10.75, -6.38, 9.14], [-4.78, -8.51, 9.82], [-3.59, -6.38, 10.38], [-2.39, -8.51, 11.11], [-10.75, -6.38, 11.83], [-4.78, -8.51, 12.45], [-3.59, -6.38, 13.19], [-2.4, -8.51, 13.88], [-10.77, -6.38, 14.51], [-4.8, -8.51, 15.26], [-8.37, -6.4, 16.05], [-2.47, -8.52, 16.53], [-10.82, -6.34, 17.28], [-4.96, -8.6, 17.89], [-8.37, -2.14, 6.53], [-2.38, -4.26, 7.06], [-1.19, -2.12, 7.8], [-9.55, -4.25, 8.21], [-8.36, -2.13, 9.14], [-2.39, -4.25, 9.82], [-1.2, -2.13, 10.38], [-9.55, -4.25, 11.11], [-8.36, -2.13, 11.83], [-2.39, -4.25, 12.45], [-1.19, -2.13, 13.17], [-9.57, -4.25, 13.87], [-8.35, -2.12, 14.45], [-2.4, -4.24, 15.27], [-5.96, -2.11, 15.91], [-9.54, -4.27, 16.46], [-8.32, -2.15, 17.13], [-2.03, -3.93, 17.92], [-10.76, -14.9, 6.53], [-9.55, -0.0, 7.06], [-13.14, -14.89, 7.8], [-11.94, -17.02, 8.21], [-10.75, -14.89, 9.14], [-4.78, -17.02, 9.82], [-13.14, -14.89, 10.38], [-11.94, -17.02, 11.11], [-10.75, -14.89, 11.83], [-9.55, 0.0, 12.45], [-13.13, -14.89, 13.2], [-11.94, -17.01, 13.88], [-10.75, -14.88, 14.49], [-9.53, -0.01, 15.25], [-8.33, -14.89, 15.94], [-11.93, -17.01, 16.55], [-10.76, -14.8, 17.21], [-0.64, -0.47, 17.79], [-11.46, -11.19, 29.55], [-9.12, -11.18, 29.56], [-6.38, -11.19, 29.06], [-8.55, -6.98, 29.12], [-8.55, -15.39, 29.12], [-5.81, -14.67, 28.57], [-5.81, -7.7, 28.57], [-7.99, -13.1, 28.64], [-7.99, -9.27, 28.63], [-4.68, -11.19, 27.39], [-11.79, -11.19, 27.17], [-8.98, -11.18, 26.8], [-6.55, -12.7, 26.73], [-6.55, -9.67, 26.73], [-8.59, -14.61, 26.39], [-8.59, -7.77, 26.39], [-10.75, -13.08, 26.11], [-10.75, -9.29, 26.11], [-7.24, -11.18, 24.97], [-4.78, -11.19, 24.93], [-11.55, -11.19, 24.46], [-9.1, -12.69, 24.42], [-9.11, -9.69, 24.41], [-6.38, -8.95, 24.04], [-6.33, -13.38, 24.01], [-8.51, -7.4, 23.89], [-8.47, -14.95, 23.9], [-9.85, -11.16, 22.56], [-7.4, -11.15, 22.56], [-4.62, -11.42, 22.11], [-7.02, -7.0, 22.07], [-6.91, -15.35, 22.12], [-9.14, -8.92, 21.8], [-8.99, -13.38, 21.63], [-6.27, -13.09, 21.49], [-6.29, -9.27, 21.59], [-7.7, -5.55, 20.14], [-10.22, -11.12, 19.9], [-7.38, -11.49, 19.82], [-4.83, -12.82, 19.19], [-4.94, -9.95, 19.78], [-7.12, -14.38, 19.56], [-6.79, -7.83, 19.43], [-9.2, -13.15, 18.98], [-8.47, -9.4, 19.59], [-6.68, -16.86, 29.55], [-13.9, -16.86, 29.56], [-11.16, -16.86, 29.06], [-3.77, -12.65, 29.12], [-8.55, -4.04, 29.12], [-5.81, -3.33, 28.57], [-10.58, -13.37, 28.57], [-7.99, -1.76, 28.64], [-12.77, -14.94, 28.63], [-9.45, -16.86, 27.39], [-7.01, -16.86, 27.17], [-13.76, -16.85, 26.8], [-6.55, -1.36, 26.73], [-11.33, -15.34, 26.73], [-8.59, -3.26, 26.39], [-3.81, -13.44, 26.39], [-1.19, -1.74, 26.11], [-5.97, -14.96, 26.11], [-12.02, -16.86, 24.97], [-9.55, -16.86, 24.93], [-6.77, -16.86, 24.46], [-9.1, -1.34, 24.42], [-4.33, -15.36, 24.41], [-11.16, -14.65, 24.04], [-6.38, -2.05, 24.05], [-3.7, -13.08, 23.87], [-8.47, -3.64, 23.88], [-5.06, -16.83, 22.59], [-12.19, -16.89, 22.42], [-9.37, -16.79, 22.13], [-11.66, -12.64, 22.12], [-6.88, -4.04, 22.11], [-4.2, -14.49, 21.71], [-9.14, -2.19, 21.77], [-6.08, -1.75, 21.65], [-10.99, -14.96, 21.63], [-12.64, -11.34, 20.15], [-5.16, -16.52, 20.05], [-11.88, -16.98, 19.14], [-4.59, -1.35, 19.75], [-9.58, -15.44, 19.67], [-6.86, -2.99, 19.62], [-11.75, -13.7, 19.66], [-8.83, -1.6, 19.53], [-13.32, -15.07, 18.64], [-6.68, -5.51, 29.55], [-4.34, -5.51, 29.56], [-1.61, -5.52, 29.06], [-3.77, -1.31, 29.12], [-3.77, -9.72, 29.12], [-10.58, -9.0, 28.57], [-1.03, -2.03, 28.57], [-3.22, -7.43, 28.64], [-3.21, -3.6, 28.63], [-9.45, -5.51, 27.39], [-7.01, -5.51, 27.17], [-4.21, -5.51, 26.8], [-11.33, -7.03, 26.73], [-1.77, -4.0, 26.73], [-3.81, -8.94, 26.39], [-3.81, -2.09, 26.39], [-5.97, -7.41, 26.11], [-5.97, -3.62, 26.11], [-2.46, -5.51, 24.97], [-9.55, -5.52, 24.93], [-6.77, -5.52, 24.46], [-4.33, -7.01, 24.42], [-4.33, -4.01, 24.41], [-1.55, -3.32, 23.98], [-11.14, -7.78, 23.98], [-3.73, -1.75, 23.88], [-3.74, -9.3, 23.79], [-5.06, -5.58, 22.58], [-2.62, -5.57, 22.57], [-9.41, -5.3, 21.98], [-2.22, -1.3, 22.09], [-11.83, -9.76, 21.92], [-4.12, -3.39, 21.62], [-4.26, -7.78, 21.68], [-11.21, -7.46, 21.44], [-1.58, -3.6, 21.49], [-7.63, -16.76, 20.25], [-5.26, -5.48, 20.07], [-2.3, -5.38, 19.84], [-9.54, -7.07, 19.71], [-9.43, -4.07, 19.19], [-2.42, -8.58, 19.18], [-1.79, -1.94, 19.44], [-3.75, -6.62, 18.52], [-4.32, -3.6, 19.05]], "largest_force_eV_per_A": 0.063}, "notes_on_the_results": {"known_limit": "The crystals have begun to react or mix, which the values include, where atoms have lost at least half of their shortest bonds to their own crystal and are bonded to the other: 1 Si of Pd₂Si (from Pd to Si)."}, "run_times": ["structure search with the learned potential PET-MAD and D3 (279 atoms): 671 s on 16 vCPUs (Intel Xeon).", "r²SCAN+rVV10 relaxation of a slab in our DFT code, 3 runs (135 to 279 atoms): 166 to 1,015 s each on 16 vCPUs (AMD EPYC).", "r²SCAN+rVV10 single point of a slab in our DFT code (279 atoms): 510 s on 60 vCPUs (AMD EPYC).", "r²SCAN+rVV10 single point of a slab in our DFT code, 2 runs (135 to 144 atoms): 110 to 173 s each on 16 vCPUs (AMD EPYC)."]}